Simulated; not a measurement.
{"material": "amorphous Hf₈₆Zr₁₄ oxynitride with 6% N", "family": "amorphous high-κ oxides", "design": {"base": "Hf", "second": "Zr", "second_percent": 14, "third": null, "third_percent": 0, "fourth": null, "fourth_percent": 0, "nitrogen": 6}, "nominal_atomic_percent": {"Hf": 29.23, "N": 3.96, "O": 62.05, "Zr": 4.76}, "method": "The learned potential PET-MAD-S 1.6 cooled 6 melts of about 100 atoms (starting temperature 4300 to 4500 K) at 94 to 290 K/ps, with its pressure corrected to DFT's, to 45% of their starting temperature, and then to 300 K in a few ps. r²SCAN+rVV10 then relaxed each glass's atoms and volume at 0 K. Springs kept the hot anions from pairing. So fast a quench leaves more disorder than a real glass has, and the composition may really crystallise or unmix. VASP then calculated the cells in r²SCAN+rVV10 at one k-point, without spin. A cell counts as relaxed if no force is over 0.15 eV/Å. A learned potential proposes how the ions follow a strain or a field, and directions in which it slides are pinned. That can leave one cell's modulus a fifth too high. The moduli are Voigt's averages, an upper bound. Neighbours are counted within 1.32 times the cation's usual distance to its three nearest anions, and their means are over the cations. The mean bond length averages each kind of bond's median. The formation energy is from the elements' crystals and molecules, whose runs had their own cutoff and k-meshes, with no correction. The electrons' responses are plain r²SCAN's. The spectrum is of independent electrons on a finer mesh, with the empty bands raised by HSE06's shift. Tauc's line is fitted where α is 30,000 to 200,000 per cm, and no gap is given where it ends well below the cells' lowest transitions. The index is at 633 nm, from ε∞ in a finite field, with that spectrum's dispersion.", "check_against_measurements": {"summary": "Against measurements on dense films and bulk glasses of oxides and oxynitrides, this method's mean error, and its root-mean-square error in a change, were: density 1% low and 5% (45 cases); Young's modulus 18% low and 21% (29 cases); index 1% high and 3% (34 cases); dielectric constant κ 3% low and 37% (76 cases); Tauc gap 13% low and 23% (31 cases, and 1 with no value). Over amorphous materials of all sorts, they were 1% high and 2% for 50 bond lengths, and 1% high and 13% for 53 coordination numbers. No formation energy or thermal conductivity was compared.", "properties": {"density": {"bar": "met", "least_change_taken_as_resolved": "12%"}, "Young's modulus": {"bar": "missed, with an error in a change of 21% (23% among films), against a bar of 11% and 64% for predicting no change", "least_change_taken_as_resolved": "26%"}, "refractive index": {"bar": "missed, with an error in a change of 4.1% among films, against a bar of 3.5% and 19% for predicting no change", "least_change_taken_as_resolved": "7%"}, "dielectric constant κ": {"bar": "missed, with an error in a change of 37% (45% among films), against a bar of 15% and 90% for predicting no change", "least_change_taken_as_resolved": "57%"}, "Tauc gap": {"bar": "missed, with an error in a change of 23%, against a bar of 9% and 39% for predicting no change", "least_change_taken_as_resolved": "26%"}, "mean bond length": {"bar": "missed, with an error in a change of 2.7% among films, against a bar of 2% and 22% for predicting no change", "least_change_taken_as_resolved": "4%"}, "mean coordination number": {"bar": "missed, with an error in a change of 13% (15% among films), against a bar of 10% and 69% for predicting no change", "least_change_taken_as_resolved": "17%"}}}, "density_g_per_cm3": {"mean": 8.951, "standard_error": 0.074, "cells": 6}, "youngs_modulus_gpa": {"mean": 150.741, "standard_error": 5.414, "cells": 5}, "refractive_index": {"mean": 2.156, "standard_error": 0.012, "cells": 4}, "static_dielectric_constant": {"mean": 20.226, "standard_error": 0.683, "cells": 4}, "tauc_gap_ev": {"mean": 4.561, "standard_error": 0.068, "cells": 4}, "mean_coordination": {"mean": 6.373, "standard_error": 0.042, "cells": 6}, "mean_bond_length_angstrom": {"mean": 2.113, "standard_error": 0.003, "cells": 6}, "formation_energy_ev_per_atom": {"mean": -3.576, "standard_error": 0.008, "cells": 6}, "reuss_lower_bound_on_youngs_modulus_gpa": 120.945, "neighbours": {"Hf": {"N": {"number": 0.469, "median_distance_angstrom": 2.133}, "O": {"number": 5.891, "median_distance_angstrom": 2.107}}, "N": {"Hf": {"number": 3.417, "median_distance_angstrom": 2.133}, "Zr": {"number": 0.417, "median_distance_angstrom": 2.178}}, "O": {"Hf": {"number": 2.772, "median_distance_angstrom": 2.107}, "Zr": {"number": 0.476, "median_distance_angstrom": 2.137}}, "Zr": {"N": {"number": 0.345, "median_distance_angstrom": 2.178}, "O": {"number": 6.103, "median_distance_angstrom": 2.137}}}, "spectrum": {"note": "Near and below the gap it includes the defect states that so fast a quench leaves.", "photon_energy_ev": [3.6, 4.1, 4.6, 5.1, 5.6, 6.1, 6.6, 7.1, 7.6], "epsilon_2": [0.0, 0.0, 0.066, 0.327, 0.952, 1.892, 3.04, 4.174, 5.12]}, "notes_on_the_results": {"remarks": ["1 of the 6 melts showed Bragg peaks at first, and ended amorphous only when cooled again, faster.", "Cell 1 gave no elastic constants. They came out unstable, which this method's noise can cause.", "HSE06's highest filled and lowest empty levels at Γ, which may be a defect's, lie 4.40, 4.43, 4.35, 4.39 eV apart in the cells. It puts the six levels on each side of the gap 1.00 eV further apart, on average, than r²SCAN does.", "Tauc's line is fitted to the cells' mean r²SCAN spectrum of independent electrons, raised by that much, where α is 30,000 to 200,000 cm⁻¹. α first reaches 10,000 cm⁻¹ at 4.75 eV and 100,000 cm⁻¹ at 5.60 eV.", "The cells' own indices are 2.139, 2.191, 2.146, 2.149, and those cells' mean density is 8.994 g/cm³."]}, "run_times": ["melt and quench on the learned potential PET-MAD-S 1.6 (with VASP's single points, to correct its pressure), 6 runs (100 atoms): 3,755 to 12,207 s each on 4 vCPUs (AMD EPYC, Intel Xeon).", "r²SCAN+rVV10 relaxation in VASP, 6 runs (100 atoms): 249 to 610 s each on 16 vCPUs (AMD EPYC, Intel Xeon).", "r²SCAN response to a field in VASP, 4 runs (100 atoms): 1,389 to 2,123 s each on 16 vCPUs (AMD EPYC, Intel Xeon).", "r²SCAN+rVV10 force constants in VASP, 4 runs (100 atoms): 535 to 750 s each on 16 vCPUs (AMD EPYC).", "r²SCAN+rVV10 elastic constants in VASP, with no result: 1,641 s on 16 vCPUs (AMD EPYC).", "HSE06 levels in VASP, 4 runs (100 atoms): 169 to 288 s each on 16 vCPUs (AMD EPYC, Intel Xeon).", "r²SCAN optical spectrum in VASP, 4 runs (100 atoms): 582 to 983 s each on 16 vCPUs (AMD EPYC).", "r²SCAN+rVV10 elastic constants in VASP, 5 runs (100 atoms): 853 to 1,271 s each on 16 vCPUs (AMD EPYC, Intel Xeon)."]}